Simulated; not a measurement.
{"formula": "In3GaO6", "space_group": "Ia-3", "property": "core-level binding energy in X-ray photoemission", "of": {"line": "In 3d5/2"}, "method": {"name": "HSE06 without the valence electrons' spin–orbit coupling, with a core electron taken out of one atom in a supercell of 40 atoms, and the valence electrons relaxed (ΔSCF)", "program": "dft", "known_error": "In our tests without moments, this calculation in HSE06 put 15 measured lines of elements past Ti too low by 0.4 to 2.8 eV, so only differences between one element's crystals should be set against measurements."}, "notes": ["The hole leaves the supercell charged. The DFT code adds 0.62 eV for its periodic images, with the electrons' permittivity of 4.3 that it gives in r²SCAN.", "Counted from the valence band's top, an energy tells as much of that top as of the atom's charge, and a spectrum that is counted from the Fermi level would lie higher.", "The energies are the calculation's own, with no measured line to set their scale. In the supercell, the DFT code's search for a lower state of the electrons was off. Satellites, vibrations and surfaces are left out.", "The remaining notes are on the crystal's structure and ground state.", "The gap of an oxide of Zn, Cd, In or tetravalent Sn in r²SCAN is often half the real one."], "caution": "The crystal's structure or ground state is in some doubt; see the notes after the results.", "structure": {"cell": {"a": 9.935}, "sites": [["In", "24d", 0.2864, 0, 0.25], ["Ga", "8a", 0, 0, 0], ["O", "48e", 0.0868, 0.1331, 0.6291]], "relaxed_in": "r²SCAN", "starting_structure": "an ordered model of a disordered alloy, made by putting other elements into a structure from the Materials Project or the Crystallography Open Database and relaxing it with the learned potential PET-OMat"}, "values": {"binding_energy_from_the_valence_band_top_eV": 439.25, "counted_from": "the valence band's top"}, "ground_state": {"method": "r²SCAN", "program": "dft", "energy_above_hull_meV_per_atom": 39, "magnetic_order": "none"}, "notes_on_the_results": {"notes": ["The same calculation in plain r²SCAN gives 442.29 eV. Part of that difference is the core's own, and alike in all of the element's crystals.", "The remaining notes are on the crystal's structure and ground state.", "Another structure of this formula, one from Alexandria in space group R-3, lies 19 meV per atom below the crystal."]}, "run_times": {"this_property": ["HSE06 single point (40 atoms, 3×3×3 k-mesh): 47 s on 16 vCPUs (AMD EPYC).", "r²SCAN DFPT permittivity and Born charges with their ground state (40 atoms, 32 k-points, further k-points of its own for the field's response): 67 s on 16 vCPUs (AMD EPYC).", "pydefect, image-charge correction: 3 s on 4 vCPUs (AMD EPYC).", "HSE06 ΔSCF core-level binding energy from a ground state and a spin-polarised core-hole run (40 atoms, 3×3×3 k-mesh): 19 min on 16 vCPUs (AMD EPYC).", "r²SCAN single point (40 atoms, 3×3×3 k-mesh): 13 s on 4 vCPUs (AMD EPYC).", "r²SCAN ΔSCF core-level binding energy from a ground state and a spin-polarised core-hole run (40 atoms, 3×3×3 k-mesh): 62 s on 16 vCPUs (AMD EPYC).", "Together these used 5.9 vCPU-hours."]}}